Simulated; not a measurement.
{"formula": "CaSbTe2F", "space_group": "P4/nmm", "property": "Mössbauer parameters", "of": {"nucleus": "121Sb"}, "method": {"name": "r²SCAN+rVV10", "program": "dft", "known_error": "These runs use's own PAW data, which differ from the ground state's."}, "notes": ["The parameters are for atoms at rest. Velocities are for the γ ray of 37.13 keV. The coupling is eQVzz, for the ground level's tabulated quadrupole moment Q of −543 mb (Stone, IAEA, INDC(NDS)-0833, 2021).", "Spin–orbit coupling is left out, which can move the gradients at and beside Sb and Te. In our tests it moved some heavy elements' by next to nothing, and Bi's in Bi₂Se₃ by over half."], "caution": "The crystal's structure or ground state is in some doubt; see the notes after the results.", "values": {"sites": {"Sb": {"isomer_shift_mm_per_s": -4.87, "quadrupole_coupling_mm_per_s": 1.53, "Vzz_1e21_V_per_m2": -3.48, "asymmetry": 0, "Vzz_axis": "along c (towards a neighbouring Te)"}}}, "structure": {"origin_choice": 2, "cell": {"a": 4.192, "c": 15.173}, "sites": [["Ca", "2c", 0.25, 0.25, 0.0797], ["Sb", "2c", 0.25, 0.25, 0.6404], ["Te", "2c", 0.25, 0.25, 0.3959], ["Te", "2c", 0.25, 0.25, 0.8222], ["F", "2a", 0.75, 0.25, 0]], "relaxed_in": "r²SCAN+rVV10", "starting_structure": "a guess, made by putting other elements into a structure that a learned potential had relaxed, and scaling its cell"}, "ground_state": {"method": "r²SCAN+rVV10", "program": "dft", "energy_above_hull_meV_per_atom": 77, "magnetic_order": "none"}, "notes_on_the_results": {"notes": ["By Löwdin's projections in the DFT code, Sb's valence shell holds 1.85 s and 2.80 p electrons, of which the p orbital along the axis of Vzz holds 0.92 electrons, and the two across it 0.94 each on average. These counts move charge from anions to cations, so they compare only between sites with like neighbours, and to about 0.03 electron. In our tests an imbalance of under 0.2 electron followed the gradient poorly. In a few test crystals an s electron was worth about −19 mm/s of shift, and a p electron +1.", "The isomer shift is against InSb, from the density at the nucleus by a straight line that is fitted to the measured shifts of 16 sites. How well it ranks similar crystals hasn't been tested.", "The remaining notes are on the crystal's structure and ground state.", "The ground state's bands, in r²SCAN+rVV10, touch or overlap only slightly, and that functional can close a real gap."]}, "run_times": {"this_property": ["r²SCAN+rVV10 single point with electric field gradients (10 atoms, 1,536 k-points): 99 s on 4 vCPUs (Intel Xeon).", "r²SCAN+rVV10 single point with electric field gradients on a coarser k-mesh as a check (10 atoms, 726 k-points): 45 s on 4 vCPUs (Intel Xeon).", "r²SCAN+rVV10 single point (10 atoms, 243 k-points): 23 s on 4 vCPUs (AMD EPYC).", "Together these used 11 vCPU-minutes."]}}